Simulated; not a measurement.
{"formula": "Y5AuZn4", "space_group": "P4/mmm", "property": "orbital make-up of the electronic states", "method": {"name": "r²SCAN, with Löwdin's projections of the states", "program": "our DFT code", "known_error": "In our tests on 61 crystals, our DFT code and VASP agreed within 0.05 eV on a centre and 1 point on a share nine times in ten, but another choice of orbitals often changes a share by 10 to 60% of itself, and typically moves a centre by 0.1 eV, or by 0.3 for an early metal's d and 0.7 for a metal's p."}, "notes": ["Our DFT code projects the states on free atoms' orbitals, made orthogonal by Löwdin's method, and our own script averages over energy, so counts and shares are approximate.", "A shell's centre is the mean energy of the middle 80% of its filled states, over all its element's atoms, and its marks are the means around their 10% and 90% points. Its count includes its share of the bonds, so a formally empty shell has one too.", "In our tests against measurement (in arXiv:1505.05245 and arXiv:2007.11150), r²SCAN put the d states of Zn and Cd 1.6 to 3.2 eV too high.", "Energies are from the Fermi level, and states are counted down to −12 eV, or −17 for Y 4d and Zn 3d. A shell may have gaps between its marks, so its centre is a mean and needn't be a level. Weight in a distant band can pull a mark far out, and the centre too.", "Densities of states are of both spins, and are converged to about 5%, except beside narrow peaks and in dips. Those at the Fermi level are averaged over about 0.1 eV, so beside a steep edge they take in its tail.", "The rest of the states lies in shells that aren't named, such as most elements' outer s, or in no orbital, as between the atoms. Most metals' empty p shells aren't projected on, so their neighbours' counts and shares take in part of that weight.", "The d shell of Y is wide enough to take in part of the neighbours' states, so its weight in the filled states and at the Fermi level can be too high.", "These states are calculated without spin–orbit coupling, which would split Au 5d."], "structure": {"cell": {"a": 3.572, "c": 17.803}, "sites": [["Y", "1a", 0, 0, 0], ["Y", "2g", 0, 0, 0.2001], ["Y", "2g", 0, 0, 0.3998], ["Au", "1d", 0.5, 0.5, 0.5], ["Zn", "2h", 0.5, 0.5, 0.1007], ["Zn", "2h", 0.5, 0.5, 0.2973]], "relaxed_in": "r²SCAN", "starting_structure": "a calculated one from the Alexandria database"}, "values": {"filled_shells": {"Y 4d": {"electrons_per_atom": 2.4, "centre_eV": -1.88, "lower_mark_eV": -5.0, "upper_mark_eV": -0.3}, "Au 5d": {"electrons_per_atom": 9.6, "centre_eV": -5.14, "lower_mark_eV": -5.6, "upper_mark_eV": -4.3}, "Zn 3d": {"electrons_per_atom": 9.9, "centre_eV": -7.2, "lower_mark_eV": -7.3, "upper_mark_eV": -7.1}}, "states_at_the_fermi_level_per_eV_per_atom": 0.83, "mean_states_per_eV_per_atom_in_ranges_from_the_fermi_level": {"−1.5 to 0 eV": 0.66, "−0.3 to 0 eV": 0.71, "0 to 0.3 eV": 0.76, "0 to 1.5 eV": 0.69}, "shares_at_the_fermi_level_percent": {"Y 4d": 74, "Zn 3d": 1, "Au 5d": 1, "the rest": 24}, "states_at_the_fermi_level_per_eV_per_atom_of_its_element": {"Y 4d": 1.22, "Au 5d": 0.064, "Zn 3d": 0.022}}, "ground_state": {"method": "r²SCAN", "program": "our DFT code", "energy_above_hull_meV_per_atom": 6, "magnetic_order": "none"}, "notes_on_the_results": {"notes": ["Within 1.5 eV of the Fermi level the density of states, per eV and atom and averaged over about 0.1 eV, is highest (1.30) at the upper end of that range. Within 1.5 eV of the Fermi level it is lowest (0.29) at +0.95 eV."]}, "run_times": {"this_property": ["Our DFT code, r²SCAN single point with density of states (10 atoms, 300 k-points, 1,296-point k-mesh for the density of states): 18 s on 16 vCPUs (AMD EPYC)."]}}